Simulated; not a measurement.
{"formula": "EuMoO4Br", "space_group": "P-1", "property": "Bader charges", "method": {"name": "r²SCAN, with Bader's analysis of the density", "program": "our DFT code", "known_error": "In our tests on over 100 crystals, our DFT code's and VASP's mean charges of an element differed by 0.01 e in the median, and by about 0.3 e at most, in perchlorates, where our DFT code's match a calculation with all the electrons."}, "notes": ["Sites are numbered by element in the order of the structure's list, and are given only where an element's atoms differ by 0.05 e or more.", "A Bader charge is not an oxidation state: in a salt it's usually smaller, and in an alloy it also counts how the atoms share the space.", "Our own script averages the atoms' charges, and gives any maximum of the density on a bond between two like atoms of a non-metal or metalloid to those atoms.", "The remaining notes are on the crystal's structure and ground state.", "r²SCAN can make the volume of a compound of divalent Eu 5% too small. It also binds trivalent Eu too weakly, by about 0.6 eV for each Eu atom beyond its usual error, in our test against measurement.", "r²SCAN can choose the wrong magnetic order in a metal."], "caution": "Some of these results are doubtful; see the notes after them.", "values": {"mean_charges_e": null}, "structure": {"cell": {"a": 6.87, "b": 7.337, "c": 11.332, "alpha": 105.89, "beta": 106.77, "gamma": 92.72}, "sites": [["Eu", "2i", 0.1052, 0.3545, 0.2338], ["Eu", "2i", 0.1587, 0.1298, 0.7423], ["Mo", "2i", 0.224, 0.8151, 0.1301], ["Mo", "2i", 0.274, 0.592, 0.6276], ["O", "2i", 0.1001, 0.0186, 0.1791], ["O", "2i", 0.1144, 0.6547, 0.1949], ["O", "2i", 0.1663, 0.734, 0.9624], ["O", "2i", 0.1574, 0.7928, 0.6958], ["O", "2i", 0.1793, 0.5081, 0.4581], ["O", "2i", 0.2062, 0.4211, 0.6982], ["O", "2i", 0.46, 0.3524, 0.3259], ["O", "2i", 0.4897, 0.867, 0.2032], ["Br", "2i", 0.2411, 1.0033, 0.4865], ["Br", "2i", 0.3162, 0.2922, 0.0254]], "relaxed_in": "r²SCAN", "starting_structure": "a guess, made by putting other elements into another crystal's structure, and relaxing or resizing it with learned potentials"}, "ground_state": {"method": "r²SCAN", "program": "our DFT code", "energy_above_hull_meV_per_atom": 0, "magnetic_order": "ferromagnetic", "kind_of_order_is_decided_in_this_method": false}, "notes_on_the_results": {"notes": ["A run for this analysis departs from the ground state's: a moment differs by 0.24 μB. So one of the two isn't converged, or they are in different states. For that reason its figures, which follow, don't count as the crystal's values.", "Bader charges, in e, as each element's mean: Eu +2.11, Mo +2.75, O −1.07 and Br −0.59.", "Where an element's atoms differ, their charges by site are: Eu1 +2.16, Eu2 +2.07, O1 −1.11, O2 −1.12, O3 −1.02, O4 −1.13, O5 −1.05, O6 −1.08, O7 −1.02, O8 −1.03, Br1 −0.52 and Br2 −0.65.", "The atoms' regions have mean volumes, in Å³, of: Eu 15.9, Mo 10.9, O 16.5 and Br 36.8.", "The remaining notes are on the crystal's structure and ground state.", "Its Eu has a moment of about 6 μB, which marks it as trivalent, or nearly so. The real trivalent ion has no moment in its ground state, since its orbital moment, which is left out here, cancels its spin. r²SCAN also puts its one empty majority-spin 4f level at or just above the Fermi level, which closes any real gap or makes it far too narrow.", "The magnetic order is undecided, since the lowest states are too close to rank with confidence.", "The ground state's Fermi level lies about 0.3 eV below a gap of about 2.5 eV, with 4 holes between them for every 28 atoms. r²SCAN puts europium's filled 4f states too high, which often closes a gap, and then makes its magnetic order unreliable. In that functional the crystal's electrons nearly fill whole bands, so the real one may well be a semiconductor."]}, "run_times": {"this_property": ["Our DFT code, r²SCAN single point with Bader charges (28 atoms, 240 k-points, spin-polarised): 8.8 min on 32 vCPUs (Intel Xeon)."]}}